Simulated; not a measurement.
{"formula": "MnPt2Sn4", "space_group": "R-3m", "property": "magnetic ground state among collinear orders", "method": {"name": "r²SCAN", "program": "dft", "known_error": "On metals of V to Ni other than oxides and halides in our tests, it told rightly whether a magnet has a net moment or is an antiferromagnet in 82 of 96, made strong magnets' net moments 14% too large on average, and gave moments to 13 of 22 that have no magnetic order. Its competing phases and elements may have used any of our builds. Put on one zero, their energies agreed within 0.13 meV per atom in nine of ten, but about one magnetic run in fifty ended in another state."}, "notes": ["The moments are spins alone, and a site's is that within a sphere whose radius is about 0.4 of its atom's shortest bond.", "A label such as Sn2 counts that element's sites, in the structure's order.", "The values with spin–orbit coupling rest on a further run, with no atom moved and the spins started along c. All the others leave it out.", "r²SCAN puts grey tin, the reference for Sn, about 0.1 eV per atom too far below white tin, the metal (against the real difference in Mehl et al., arXiv:2010.07168). So a metal's formation energy can be about 0.1 eV too high for each Sn atom, as our fit to measured intermetallics also finds, with a wide scatter. That changes its energy above the hull only where elemental Sn is a competing phase.", "Plain r²SCAN's moments in the antiferromagnetic metals that we tested were about right where the measured ones are large, but 1 to 2 μB too high where those are about 2 μB or less. Plain r²SCAN also gives moments, small or large, to many metals that have no magnetic order."], "caution": "Some of these results are doubtful; see the notes after them.", "values": {"magnetic_order": "antiferromagnetic", "kind_of_order_is_decided_in_this_method": true, "net_moment_μB_per_formula_unit": 0.0, "site_moments_μB": {"Mn": [3.97, -3.97], "Pt": [0.07, -0.07], "Sn2": [0.06, -0.06]}, "with_spin_orbit": {"sizes_of_spin_moments_μB": {"Mn": 3.96}}, "without_it_on_the_same_k_points": {"sizes_of_spin_moments_μB": {"Mn": 3.96}}, "list_of_orders": [{"order": "the ground state's order (spins opposed in none of the Mn–Mn pairs at 4.38 Å and all at 9.47 Å)", "energy_meV_per_magnetic_atom": -44}, {"order": "parallel spins", "energy_meV_per_magnetic_atom": 0}, {"order": "spins opposed in 2/3 of the Mn–Mn pairs at 4.38 Å and 2/3 at 9.47 Å", "energy_meV_per_magnetic_atom": 69}, {"order": "spins opposed in 2/3 of the Mn–Mn pairs at 4.38 Å and 1/3 at 9.47 Å", "energy_meV_per_magnetic_atom": 79}]}, "structure": {"cell": {"a": 4.37, "c": 27.448}, "sites": [["Mn", "3a", 0, 0, 0], ["Pt", "6c", 0, 0, 0.0965], ["Sn", "6c", 0, 0, 0.2011], ["Sn", "6c", 0, 0, 0.3851]], "relaxed_in": "r²SCAN", "starting_structure": "a calculated one from the Alexandria database"}, "ground_state": {"method": "r²SCAN", "program": "dft", "energy_above_hull_meV_per_atom": 3}, "notes_on_the_results": {"notes": ["By their coarse meshes of k-points, the list's energies can be several meV off.", "Spins are parallel out to 8.74 Å, and opposed in all of the Mn–Mn pairs at 9.49 Å and in all at 10.45 Å. The spins form alternating (001) layers, 9.1 Å apart.", "This is the lowest state found from four collinear starts. The list's distances and energies, per Mn, are from rougher runs with fewer k-points, on the structure relaxed from parallel spins. With the two compared states relaxed and with the full k-points, this state lies 46 meV per Mn below parallel spins."]}}